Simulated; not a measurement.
{"formula": "C17H12N2O3", "space_group": "Cc", "property": "spin–orbit splittings at the band edges", "method": {"name": "r²SCAN with spin–orbit coupling", "program": "dft", "known_error": "In our tests on 11 semiconductors with no atom heavier than tellurium, r²SCAN's split-off energies were typically 5% under the measured ones (in Carrier and Wei, arXiv:cond-mat/0403409), while its gaps are usually too narrow, and its spin splittings have had only one test against measurement (Sakano et al., arXiv:1205.3005)."}, "notes": ["The bands, and so the gap, were made self-consistent with spin–orbit coupling, with no atom moved.", "Coordinates of k are in the reciprocal axes of the conventional cell.", "The remaining notes are on the crystal's structure and ground state.", "In a crystal of molecules, the gap in r²SCAN+rVV10 was typically 35 to 45% narrower than by G₀W₀ in our tests."], "structure": {"cell": {"a": 25.758, "b": 6.115, "c": 8.286, "beta": 105.42}, "sites": [["C", "4a", 0, -0.0023, 0], ["C", "4a", 0.0246, 0.1413, 0.9133], ["C", "4a", 0.1027, 0.5054, 0.7004], ["C", "4a", 0.1472, 0.3665, 0.1646], ["C", "4a", 0.1578, 0.1494, 0.2226], ["C", "4a", 0.1804, 0.4676, 0.0812], ["C", "4a", 0.2021, 0.0408, 0.2018], ["C", "4a", 0.2258, 0.3589, 0.0565], ["C", "4a", 0.2376, 0.1424, 0.1206], ["C", "4a", 0.2609, 0.4572, 0.9719], ["C", "4a", 0.2837, 0.0333, 0.1003], ["C", "4a", 0.3053, 0.3486, 0.9527], ["C", "4a", 0.3171, 0.1344, 0.0181], ["C", "4a", 0.3899, 0.1412, 0.5682], ["C", "4a", 0.4362, 0.2194, 0.5077], ["C", "4a", 0.4552, 0.4318, 0.5476], ["C", "4a", 0.4641, 0.0862, 0.423], ["H", "4a", 0.0177, 0.162, 0.5337], ["H", "4a", 0.0448, 0.4847, 0.3033], ["H", "4a", 0.0596, 0.0938, 0.8726], ["H", "4a", 0.131, 0.0699, 0.285], ["H", "4a", 0.1714, 0.3665, 0.5364], ["H", "4a", 0.2104, 0.1246, 0.7484], ["H", "4a", 0.2519, 0.3792, 0.4217], ["H", "4a", 0.2916, 0.1317, 0.6467], ["H", "4a", 0.3317, 0.4236, 0.8858], ["H", "4a", 0.3727, 0.0922, 0.8842], ["H", "4a", 0.4347, 0.4639, 0.117], ["H", "4a", 0.4526, 0.0829, 0.8941], ["O", "4a", 0.0707, 0.3788, 0.2696], ["O", "4a", 0.0968, 0.3096, 0.6717], ["O", "4a", 0.3794, 0.2322, 0.689], ["N", "4a", 0.007, 0.3455, 0.8757], ["N", "4a", 0.3625, 0.0327, 0.9868]], "relaxed_in": "r²SCAN+rVV10", "starting_structure": "a measured one from the Crystallography Open Database"}, "values": {"r²SCAN_gap_without_the_coupling_eV": 2.34, "r²SCAN_gap_with_the_coupling_eV": 2.34, "valence_top_at": "near k = (0.96, 0.29, 0)", "conduction_bottom_at": "zone-boundary point k = (1, 0, 0)", "valence_spin_splitting_meV": 0, "conduction_spin_splitting_meV": 0, "conduction_spin_splitting_coefficient_α_eV_Å": "under 0.05"}, "ground_state": {"method": "r²SCAN+rVV10", "program": "dft", "energy_above_hull_meV_per_atom": 187, "magnetic_order": "none"}, "notes_on_the_results": {"notes": ["Without the coupling, neither edge is a threefold level that lies clear of the other bands, so no split-off energy is given.", "Spins at the valence edge: the band's two branches lie within 1 meV of each other. The edge is a valley away from the k-points at which time reversal makes them meet, so it has no linear coefficient.", "Spins at the conduction edge: the band's two branches lie within 1 meV of each other. Near the zone-boundary point k = (1, 0, 0) they have no splitting that is linear in k, or one with a coefficient under 0.05 eV Å.", "The remaining notes are on the crystal's structure and ground state.", "Its volume ends 7% smaller than in the measured structure from which it began. The calculation leaves out thermal and zero-point expansion."]}, "run_times": {"this_property": ["r²SCAN single point, 2 runs (68 atoms): 16 s (15 k-points) and 17 s (72 k-points) on 16 vCPUs.", "r²SCAN single point with band energies, 2 runs (68 atoms, 15 k-points): 12 s (bands at 14 k-points) and 49 s (bands at 48 k-points) on 16 vCPUs.", "r²SCAN+SOC single point with band energies (68 atoms, 15 k-points, with a search for the band edges over many further k-points): 3.5 min on 16 vCPUs (Intel Xeon).", "Together these used 81 vCPU-minutes."]}}